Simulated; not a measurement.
{"formula": "Y4NiGa", "space_group": "P2_1/m", "property": "orbital make-up of the electronic states", "method": {"name": "r²SCAN, with Löwdin's projections of the states", "program": "our DFT code", "known_error": "In our tests on 61 crystals, our DFT code and VASP agreed within 0.05 eV on a centre and 1 point on a share nine times in ten, but another choice of orbitals often changes a share by 10 to 60% of itself, and typically moves a centre by 0.1 eV, or by 0.3 for an early metal's d and 0.7 for a metal's p."}, "notes": ["Our DFT code projects the states on free atoms' orbitals, made orthogonal by Löwdin's method, and our own script averages over energy, so counts and shares are approximate.", "A shell's centre is the mean energy of the middle 80% of its filled states, over all its element's atoms, and its marks are the means around their 10% and 90% points. Its count includes its share of the bonds, so a formally empty shell has one too.", "Energies are from the Fermi level, and states are counted down to −12 eV, or −17 for Y 4d, Ga 4s and Ga 4p. A shell may have gaps between its marks, so its centre is a mean and needn't be a level. Weight in a distant band can pull a mark far out, and the centre too.", "Densities of states are of both spins, and are converged to about 5%, except beside narrow peaks and in dips. Those at the Fermi level are averaged over about 0.1 eV, so beside a steep edge they take in its tail.", "The rest of the states lies in shells that aren't named, such as most elements' outer s, or in no orbital, as between the atoms. Most metals' empty p shells aren't projected on, so their neighbours' counts and shares take in part of that weight.", "The d shell of Y is wide enough to take in part of the neighbours' states, so its weight in the filled states and at the Fermi level can be too high."], "caution": "The crystal's structure or ground state is in some doubt; see the notes after the results.", "values": {"filled_shells": {"Y 4d": {"electrons_per_atom": 2.0, "centre_eV": -1.33, "lower_mark_eV": -3.4, "upper_mark_eV": -0.2}, "Ni 3d": {"electrons_per_atom": 8.8, "centre_eV": -1.96, "lower_mark_eV": -2.3, "upper_mark_eV": -1.4}, "Ga 4s": {"electrons_per_atom": 1.2, "centre_eV": -5.99, "lower_mark_eV": -6.7, "upper_mark_eV": -3.4}, "Ga 4p": {"electrons_per_atom": 2.6, "centre_eV": -1.34, "lower_mark_eV": -3.0, "upper_mark_eV": -0.3}}, "states_at_the_fermi_level_per_eV_per_atom": 0.78, "mean_states_per_eV_per_atom_in_ranges_from_the_fermi_level": {"−1.5 to 0 eV": 0.87, "−0.3 to 0 eV": 1.09, "0 to 0.3 eV": 0.53, "0 to 1.5 eV": 0.93}, "shares_at_the_fermi_level_percent": {"Y 4d": 67, "Ga 4p": 13, "Ni 3d": 8, "Ga 4s": 1, "the rest": 12}, "states_at_the_fermi_level_per_eV_per_atom_of_its_element": {"Y 4d": 0.78, "Ni 3d": 0.35, "Ga 4s": 0.025, "Ga 4p": 0.59}}, "structure": {"cell": {"a": 6.176, "b": 6.823, "c": 7.847, "beta": 108.18}, "sites": [["Y", "2e", 0.0507, 0.25, 0.3945], ["Y", "2e", 0.0836, 0.25, 0.8896], ["Y", "4f", 0.4972, 0.0014, 0.2776], ["Ni", "2e", 0.7453, 0.25, 0.5667], ["Ga", "2e", 0.6912, 0.25, 0.0435]], "relaxed_in": "r²SCAN", "starting_structure": "a calculated one from the Alexandria database"}, "ground_state": {"method": "r²SCAN", "program": "our DFT code", "energy_above_hull_meV_per_atom": 71, "magnetic_order": "antiferromagnetic"}, "notes_on_the_results": {"notes": ["Within 1.5 eV of the Fermi level the density of states, per eV and atom and averaged over about 0.1 eV, is highest (1.29) at +0.80 eV. Within 1.5 eV of the Fermi level it is lowest (0.47) at +0.15 eV.", "The remaining notes are on the crystal's structure and ground state.", "Only some starts reach its moments, and DFT often gives such a metal moments that the real one lacks, so this one's may not be real."]}, "run_times": {"this_property": ["Our DFT code, r²SCAN single point with density of states, 2 runs (12 atoms, 150 k-points, 990-point k-mesh for the density of states, spin-polarised): 7.0 to 10 min each on 16 vCPUs (Intel Xeon)."]}}